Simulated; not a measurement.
{"material": "amorphous SiO₂/largely crystalline HfO₂ with an oxide layer of Mg, at 10.9×10¹⁴ cations/cm²", "family": "thinner and thicker dipole layers between amorphous silica and largely crystalline hafnia", "design": {"dopant": "Mg", "codopant": null, "share": 50, "cations": 12}, "added_cations_1e14_per_cm2": {"Mg": 10.88}, "method": "Learned potentials made this structure. NEP89 quenched the two films, and PET-MAD relaxed them, and then, with every mass set to 25 u, melted the middle of the stack at 5000 K, held it at 3200 K for 4.5 ps, cooled it to 1400 K in 9 ps and then to 100 K, and relaxed it. r²SCAN at 500 eV (PAW, Γ point, dipole correction) then relaxed it for up to 12 steps, towards 0.12 eV/Å. Atoms tagged 0 stayed where the potentials put them, and those tagged 2 moved as one body. The undoped stacks' and crystalline oxides' values were calculated beforehand in the DFT code, with the same PAW files. A threshold shift is the vacuum step of a blank, which is the same stack with a layer of HfO₂, less this stack's. The blank's layer has as many cations as this one. What HSE06 adds to the blank is taken from a blank with eight. No cell was tested for whether bonds still join the silica to the hafnia.", "check_against_measurements": "At this dose the method failed its check. With La, Al and Y, mean shifts from the blank were 0.37 V off, where predicting no shift gives 0.29, though the three came out in the measured order. From the stack with no layer, which wasn't the check's zero, they were 0.20 V off. The measured values were interpolated or scaled from other doses, and the other elements and quantities are unchecked at this one. Measured with Mg alone, in other stacks: −0.2 V (Ritzenthaler et al., ICICDT 2015) and −0.5 V (Sato et al., VLSI Symposium 2008), both at unknown doses.", "limits": "There is no silicon channel, gate metal or fixed charge, and the layer was put at the interface by hand. The potentials have no explicit long-range electrostatics. PET-MAD's energies favour large dipoles more than r²SCAN's do, so it probably exaggerates differences between layers. The slab's free faces can set its gap. The melt's height is fixed by an assumed volume for each oxide, which the added thickness mostly repeats.", "note": "This is one small glass. Its step scatters from glass to glass by 0.6 to 1.2 V, depending on the layer, so only the mean of many is a prediction. A state's shares are as the DFT code divides it among the atoms, and another division would give other shares.", "zero_of_the_shifts": "The blank only adds HfO₂ to HfO₂, which should shift nothing, yet its vacuum step lies 0.41 ± 0.05 V from that of the stack with no layer, for an unknown cause. So the zero of these shifts is unsure by about that much, and those from the blank were mostly more negative than the measured ones.", "threshold_shift_of_all_cells_V": {"mean": -0.498, "standard_error": 0.091, "cells": 128, "mean_from_the_stack_with_no_layer": -0.088}, "r2SCAN": {"vacuum_step_hafnia_less_silica_eV": -3.122, "slab_gap_eV": 3.017, "highest_filled_state_shares": {"Si": 0.04, "O": 0.95, "Hf": 0.0, "Mg": 0.01}, "lowest_empty_state_shares": {"Si": 0.0, "O": 0.4, "Hf": 0.6, "Mg": 0.0}, "threshold_shift_V": 1.669, "largest_force_left_eV_per_angstrom": 0.077, "dopants": {"Mg": {"effective_coordination_number": 4.44, "oxygen_bond_angstrom": 2.032, "share_of_its_oxygens_on_Si": 0.56, "share_of_its_oxygens_on_Hf": 0.53}}, "Si_O_Si_bridges": 41, "oxygens_on_one_Si": 15, "O_O_bonds": 0}, "structure_from_the_learned_potentials": {"cell_angstrom": [10.5, 10.5, 29.0], "elements": "Si O O O O Si O Si O O O O O O O O Si O O O O Si Si O Si Si Si Si O O O O O O O O O Si O O O Si Si O O O Si O Si Si Si Si O O Si O O O O O O O Si Si O O Si Si O Si O O O O O O O Hf O O O O O O Hf Hf Hf Hf Hf Hf Hf O O Hf Hf Hf Hf Hf Hf Hf Hf Hf Hf O O O O O Hf O O O Hf O O Hf O O O O O O O O O O O O O Hf O O Hf O O O O O Hf O O O O O Mg Mg Mg Mg O O Mg O O O Mg O Mg Mg Mg Mg O Mg O O Mg O O O", "tags": "000001100110010111111111100010001000000110111110011101001001010011111110221112121112121112222121111112212212211121221112221222122211222211122112111111111111111111111111", "positions_angstrom": [[9.438, 1.567, 7.451], [3.667, 6.087, 7.611], [10.252, 8.343, 5.831], [7.912, 2.169, 7.604], [0.241, 3.894, 8.732], [1.532, 1.566, 14.684], [6.82, 0.892, 11.681], [0.986, 3.529, 7.359], [6.335, 0.138, 7.366], [7.181, 5.692, 11.649], [0.001, 0.79, 14.676], [3.45, 8.221, 9.134], [4.907, 9.695, 5.474], [1.79, 2.153, 10.645], [9.073, 8.654, 8.33], [7.162, 1.027, 17.732], [1.751, 5.378, 11.974], [8.342, 9.547, 13.102], [1.02, 5.475, 10.569], [7.315, 1.08, 14.372], [2.674, 4.892, 14.769], [6.397, 6.819, 10.777], [7.117, 0.091, 13.066], [2.64, 6.575, 12.554], [10.171, 4.971, 9.794], [6.342, 1.71, 7.721], [2.511, 9.424, 8.544], [1.383, 8.343, 6.034], [5.73, 9.737, 13.268], [2.467, 2.821, 7.481], [5.47, 8.047, 7.414], [5.261, 2.635, 6.905], [8.06, 3.609, 13.267], [9.355, 0.16, 6.671], [1.267, 4.969, 6.685], [10.402, 2.577, 6.595], [9.43, 6.233, 9.071], [3.481, 10.419, 5.886], [10.253, 1.352, 8.845], [1.762, 10.287, 9.652], [5.379, 6.42, 9.563], [2.72, 5.62, 6.364], [4.234, 8.19, 15.854], [6.599, 3.376, 11.076], [5.854, 1.71, 9.28], [5.404, 7.461, 11.913], [2.831, 2.438, 11.847], [7.583, 8.795, 6.085], [6.082, 9.27, 6.55], [5.885, 1.954, 10.869], [5.624, 8.14, 13.357], [9.067, 7.732, 9.662], [2.229, 6.995, 5.6], [10.399, 0.584, 11.432], [9.071, 9.065, 6.742], [2.196, 9.582, 5.315], [5.125, 7.091, 16.617], [1.453, 8.596, 7.64], [3.56, 4.339, 5.698], [7.487, 7.806, 10.15], [3.37, 10.364, 7.526], [10.009, 8.107, 10.863], [4.518, 7.212, 8.423], [3.714, 2.834, 6.384], [2.451, 1.745, 13.292], [9.174, 4.206, 10.846], [1.075, 4.592, 14.606], [7.819, 4.19, 11.766], [2.856, 4.099, 12.048], [0.718, 0.969, 10.144], [4.364, 2.003, 11.484], [3.457, 1.497, 5.455], [0.19, 9.898, 21.658], [3.695, 2.124, 21.866], [0.21, 8.375, 14.288], [5.432, 4.627, 14.716], [7.011, 8.969, 17.94], [7.193, 0.652, 23.247], [5.439, 3.844, 19.904], [7.189, 9.898, 21.66], [0.242, 0.78, 17.601], [6.981, 6.596, 18.872], [1.949, 3.392, 19.954], [5.441, 7.059, 23.678], [7.35, 4.845, 19.572], [3.693, 0.651, 23.245], [8.883, 2.186, 17.952], [7.184, 10.188, 19.536], [2.271, 7.615, 18.284], [1.941, 8.49, 22.143], [8.942, 3.243, 22.162], [8.94, 4.617, 23.632], [1.943, 1.802, 23.682], [0.37, 9.645, 15.838], [5.442, 8.489, 22.142], [0.161, 9.995, 19.424], [1.886, 2.103, 18.097], [5.497, 2.36, 18.149], [8.574, 7.658, 17.858], [3.546, 4.787, 19.547], [3.811, 10.282, 19.6], [7.191, 5.909, 23.257], [3.691, 5.909, 23.256], [5.472, 8.926, 20.092], [8.941, 7.058, 23.678], [5.44, 9.863, 23.609], [8.235, 6.477, 16.259], [1.939, 4.617, 23.631], [5.443, 3.241, 22.163], [3.734, 8.98, 18.147], [8.665, 2.967, 16.072], [9.003, 0.752, 19.533], [0.191, 5.908, 23.256], [2.59, 7.892, 16.132], [3.69, 4.649, 21.677], [0.192, 0.652, 23.246], [8.935, 3.479, 20.01], [1.861, 0.695, 19.61], [0.331, 8.534, 17.818], [0.19, 4.65, 21.676], [5.441, 4.617, 23.631], [7.192, 4.651, 21.676], [1.856, 8.651, 19.994], [0.192, 2.127, 21.867], [8.944, 9.862, 23.61], [1.94, 7.058, 23.676], [2.371, 2.293, 16.02], [3.692, 7.372, 21.861], [0.191, 7.372, 21.859], [8.942, 8.488, 22.143], [1.655, 5.82, 19.036], [9.298, 5.735, 18.656], [1.944, 3.241, 22.162], [8.943, 1.801, 23.684], [7.191, 7.372, 21.86], [7.194, 2.127, 21.868], [0.174, 3.373, 17.966], [7.22, 3.585, 18.054], [0.185, 4.609, 19.561], [5.444, 1.801, 23.685], [1.943, 9.864, 23.611], [3.972, 6.577, 19.03], [8.942, 8.696, 19.859], [3.687, 9.897, 21.658], [9.319, 4.854, 16.552], [3.884, 0.733, 16.004], [6.42, 6.139, 15.517], [9.219, 2.26, 14.268], [3.74, 1.134, 17.999], [6.844, 7.477, 14.163], [10.061, 9.413, 12.211], [4.274, 7.7, 14.234], [2.166, 0.036, 15.275], [0.606, 3.047, 14.48], [6.977, 10.185, 16.2], [0.615, 5.204, 13.147], [1.793, 7.168, 14.318], [5.442, 7.736, 18.477], [3.901, 3.774, 15.836], [4.084, 5.465, 13.448], [5.257, 2.256, 16.124], [8.675, 8.049, 14.495], [5.546, 0.978, 19.726], [4.981, 9.637, 15.893], [6.663, 2.997, 14.8], [3.709, 3.704, 17.878], [8.837, 9.204, 16.162], [0.384, 5.504, 15.71]]}, "structure_after_r2SCAN": {"cell_angstrom": [10.5, 10.5, 29.0], "elements": "Si O O O O Si O Si O O O O O O O O Si O O O O Si Si O Si Si Si Si O O O O O O O O O Si O O O Si Si O O O Si O Si Si Si Si O O Si O O O O O O O Si Si O O Si Si O Si O O O O O O O Hf O O O O O O Hf Hf Hf Hf Hf Hf Hf O O Hf Hf Hf Hf Hf Hf Hf Hf Hf Hf O O O O O Hf O O O Hf O O Hf O O O O O O O O O O O O O Hf O O Hf O O O O O Hf O O O O O Mg Mg Mg Mg O O Mg O O O Mg O Mg Mg Mg Mg O Mg O O Mg O O O", "tags": "000001100110010111111111100010001000000110111110011101001001010011111110221112121112121112222121111112212212211121221112221222122211222211122112111111111111111111111111", "positions_angstrom": [[9.438, 1.567, 7.451], [3.667, 6.087, 7.611], [10.252, 8.343, 5.831], [7.912, 2.169, 7.604], [0.241, 3.894, 8.732], [1.462, 1.88, 14.443], [6.958, 1.239, 11.56], [0.986, 3.529, 7.359], [6.335, 0.138, 7.366], [7.226, 5.85, 11.636], [-0.04, 1.084, 14.485], [3.45, 8.221, 9.134], [4.907, 9.695, 5.474], [1.877, 2.248, 10.5], [9.073, 8.654, 8.33], [7.06, 1.366, 17.442], [1.803, 5.614, 11.734], [8.27, 9.738, 12.902], [1.102, 5.596, 10.33], [7.198, 1.225, 14.227], [2.635, 5.266, 14.499], [6.403, 6.912, 10.726], [7.074, 0.306, 12.867], [2.748, 6.812, 12.176], [10.212, 5.008, 9.74], [6.342, 1.71, 7.721], [2.511, 9.424, 8.544], [1.383, 8.343, 6.034], [5.625, 10.023, 12.83], [2.467, 2.821, 7.481], [5.47, 8.047, 7.414], [5.261, 2.635, 6.905], [7.956, 3.729, 13.1], [9.355, 0.16, 6.671], [1.267, 4.969, 6.685], [10.402, 2.577, 6.595], [9.43, 6.233, 9.071], [3.481, 10.419, 5.886], [10.253, 1.352, 8.845], [1.781, 10.306, 9.658], [5.399, 6.42, 9.548], [2.72, 5.62, 6.364], [4.048, 8.612, 15.596], [6.64, 3.629, 10.77], [5.791, 1.735, 9.24], [5.361, 7.52, 11.844], [2.88, 2.642, 11.693], [7.583, 8.795, 6.085], [6.082, 9.27, 6.55], [5.926, 2.192, 10.75], [5.455, 8.468, 13.146], [9.075, 7.74, 9.645], [2.229, 6.995, 5.6], [10.504, 0.732, 11.438], [9.071, 9.065, 6.742], [2.196, 9.582, 5.315], [4.867, 7.425, 16.319], [1.453, 8.596, 7.64], [3.56, 4.339, 5.698], [7.486, 7.898, 10.113], [3.37, 10.364, 7.526], [10.008, 8.128, 10.85], [4.518, 7.212, 8.423], [3.714, 2.834, 6.384], [2.506, 1.984, 13.146], [9.264, 4.297, 10.862], [1.037, 4.919, 14.348], [7.826, 4.338, 11.616], [2.856, 4.3, 11.883], [0.782, 1.04, 10.102], [4.45, 2.28, 11.445], [3.457, 1.497, 5.455], [0.083, 10.31, 21.318], [3.588, 2.536, 21.526], [0.195, 8.657, 13.964], [5.402, 4.94, 14.456], [6.901, 9.305, 17.598], [7.086, 1.064, 22.907], [5.341, 4.198, 19.597], [7.082, 10.309, 21.32], [0.11, 1.152, 17.352], [6.84, 6.928, 18.485], [1.848, 3.774, 19.626], [5.334, 7.47, 23.338], [7.24, 5.207, 19.222], [3.586, 1.062, 22.905], [8.8, 2.498, 17.662], [7.065, 10.54, 19.191], [2.168, 7.968, 17.978], [1.834, 8.901, 21.802], [8.835, 3.654, 21.822], [8.833, 5.028, 23.292], [1.836, 2.214, 23.342], [0.381, 9.862, 15.532], [5.335, 8.9, 21.802], [0.051, 10.368, 19.101], [1.757, 2.463, 17.794], [5.397, 2.721, 17.849], [8.48, 8.008, 17.528], [3.444, 5.163, 19.206], [3.69, 10.644, 19.253], [7.084, 6.32, 22.917], [3.584, 6.321, 22.916], [5.362, 9.288, 19.755], [8.834, 7.469, 23.338], [5.333, 10.275, 23.269], [8.135, 6.783, 15.94], [1.832, 5.028, 23.291], [5.336, 3.652, 21.823], [3.63, 9.35, 17.783], [8.578, 3.221, 15.782], [8.879, 1.096, 19.257], [0.084, 6.32, 22.915], [2.382, 8.32, 15.841], [3.582, 5.06, 21.337], [0.085, 1.064, 22.906], [8.825, 3.85, 19.687], [1.754, 1.061, 19.308], [0.256, 8.886, 17.546], [0.083, 5.062, 21.336], [5.334, 5.028, 23.291], [7.085, 5.062, 21.336], [1.785, 9.035, 19.671], [0.085, 2.539, 21.527], [8.837, 10.273, 23.27], [1.833, 7.47, 23.336], [2.24, 2.67, 15.769], [3.585, 7.784, 21.521], [0.084, 7.783, 21.519], [8.835, 8.899, 21.803], [1.56, 6.161, 18.658], [9.178, 6.118, 18.368], [1.836, 3.652, 21.822], [8.836, 2.212, 23.344], [7.084, 7.783, 21.52], [7.086, 2.538, 21.528], [0.046, 3.728, 17.667], [7.111, 3.962, 17.703], [0.073, 4.987, 19.216], [5.337, 2.213, 23.345], [1.836, 10.275, 23.271], [3.856, 6.979, 18.801], [8.828, 9.049, 19.531], [3.58, 10.309, 21.318], [9.165, 5.126, 16.222], [3.828, 1.112, 15.69], [6.259, 6.476, 15.327], [9.196, 2.496, 14.007], [3.627, 1.518, 17.704], [6.626, 7.928, 14.097], [10.034, 9.542, 12.087], [4.028, 8.182, 13.958], [2.116, 0.373, 15.08], [0.581, 3.363, 14.095], [6.91, 10.48, 15.886], [0.653, 5.631, 12.913], [1.901, 7.549, 13.835], [5.32, 8.096, 18.145], [3.843, 4.144, 15.541], [4.14, 5.681, 13.083], [5.16, 2.604, 15.836], [8.564, 8.261, 14.275], [5.431, 1.333, 19.413], [4.891, 10.003, 15.601], [6.62, 3.25, 14.579], [3.671, 4.104, 17.553], [8.813, 9.448, 15.9], [0.285, 5.701, 15.496]]}, "run_times": ["melt and quench of 2 cells with the learned potential PET-MAD, 64 runs (168 atoms): 2,048 to 5,435 s each on 4 vCPUs (AMD EPYC, Intel Xeon).", "r²SCAN relaxation, 128 runs (168 atoms): 111 to 1,016 s each on 16 vCPUs (AMD EPYC, Intel Xeon).", "HSE06 single point, 4 runs (168 atoms): 385 to 671 s each on 16 vCPUs (AMD EPYC, Intel Xeon)."]}